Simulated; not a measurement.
{"formula": "Fe2CoRh6", "space_group": "Fmmm", "property": "magnetic ground state among collinear orders", "method": {"name": "r²SCAN", "program": "dft", "known_error": "On metals of V to Ni other than oxides and halides in our tests, it told rightly whether a magnet has a net moment or is an antiferromagnet in 82 of 96, made strong magnets' net moments 14% too large on average, and gave moments to 13 of 22 that have no magnetic order. Its competing phases and elements may have used any of our builds. Put on one zero, their energies agreed within 0.13 meV per atom in nine of ten, but about one magnetic run in fifty ended in another state."}, "notes": ["The moments are spins alone, and a site's is that within a sphere whose radius is about 0.4 of its atom's shortest bond.", "A label such as Rh1 counts that element's sites, in the structure's order.", "r²SCAN puts the magnetic metals Cr, Fe and Co too low in energy beside many of their compounds, so one that has been made can seem unstable, most of all where that element is among its competing phases.", "Plain r²SCAN's moments in the antiferromagnetic metals that we tested were about right where the measured ones are large, but 1 to 2 μB too high where those are about 2 μB or less. Plain r²SCAN also gives moments, small or large, to many metals that have no magnetic order."], "caution": "Some of these results are doubtful; see the notes after them.", "structure": {"cell": {"a": 3.805, "b": 11.024, "c": 11.367}, "sites": [["Fe", "8i", 0, 0, 0.3405], ["Co", "4a", 0, 0, 0], ["Rh", "8h", 0, 0.3358, 0], ["Rh", "16m", 0, 0.1608, 0.1672]], "relaxed_in": "r²SCAN", "starting_structure": "a calculated one from the Alexandria database"}, "values": {"magnetic_order": "antiferromagnetic", "kind_of_order_is_decided_in_this_method": true, "net_moment_μB_per_formula_unit": 0.0, "site_moments_μB": {"Fe": [3.24, -3.24], "Co": [2.11, -2.11], "Rh1": [0.39, -0.39], "Rh2": [0.46, -0.46]}, "list_of_orders": [{"order": "the ground state's order (spins opposed in none of the Co–Fe pairs at 2.63 Å, none of the Fe–Fe pairs at 2.80 Å and all of the Co–Fe pairs at 5.79 Å)", "energy_meV_per_magnetic_atom": -45}, {"order": "spins opposed in none of the Co–Fe pairs at 2.63 Å, all of the Fe–Fe pairs at 2.80 Å and all of the Co–Fe pairs at 5.79 Å", "energy_meV_per_magnetic_atom": -40}, {"order": "spins opposed in none of the Co–Fe pairs at 2.63 Å, all of the Fe–Fe pairs at 2.80 Å and none of the Co–Fe pairs at 5.79 Å", "energy_meV_per_magnetic_atom": -34}, {"order": "parallel spins", "energy_meV_per_magnetic_atom": 0}, {"order": "spins opposed in all of the Co–Fe pairs at 2.63 Å, all of the Fe–Fe pairs at 2.80 Å and none of the Co–Fe pairs at 5.79 Å", "energy_meV_per_magnetic_atom": 24}, {"order": "Co opposed to Fe (spins opposed in all of the Co–Fe pairs at 2.63 Å, none of the Fe–Fe pairs at 2.80 Å and all of the Co–Fe pairs at 5.79 Å)", "energy_meV_per_magnetic_atom": 48}]}, "ground_state": {"method": "r²SCAN", "program": "dft", "energy_above_hull_meV_per_atom": 73}, "notes_on_the_results": {"notes": ["By their coarse meshes of k-points, the list's energies can be several meV off.", "Spins are parallel out to 5.43 Å, and opposed in all of the Co–Fe pairs at 5.80 Å and in all of the Co–Co pairs at 5.83 Å. The spins form alternating (010) layers, 5.5 Å apart.", "This is the lowest state found from 13 collinear starts. The list's distances and energies, per Fe or Co atom, are from rougher runs with fewer k-points, on the structure relaxed from parallel spins. With the two compared states relaxed and with the full k-points, this state lies 49 meV per Fe or Co atom below parallel spins. The list leaves out further states, from −19.7 up."]}}